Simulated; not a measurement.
{"formula": "SrSF", "space_group": "Cmce", "property": "band gap under pressure", "method": {"name": "r²SCAN, from cells of slightly less and more volume with the shape and atoms relaxed, at 0 K", "program": "dft", "known_error": "In our tests of r²SCAN on nine mostly stiff crystals without moments, the gap's dE/d ln V was on average 1.0 eV from the measured one and its dE/dP 7 meV per GPa, though a soft crystal's error per GPa can be many times that."}, "notes": ["The remaining notes are on the crystal's structure and ground state.", "The gap in r²SCAN is typically 20 to 30% too narrow, by our tests."], "caution": "Some of these results are doubtful; see the notes after them.", "values": {"gap_slope_with_pressure_meV_per_GPa": -3.7, "gap_slope_with_log_volume_eV": 0.23, "least_direct_gap_slope_with_log_volume_eV": -0.64, "hydrostatic_bulk_modulus_GPa": 60.7}, "structure": {"cell": {"a": 13.201, "b": 6.047, "c": 6.042}, "sites": [["Sr", "8d", 0.1489, 0, 0], ["S", "8f", 0, 0.1234, 0.3766], ["F", "8e", 0.25, 0.2573, 0.25]], "relaxed_in": "r²SCAN", "starting_structure": "a calculated one from the Alexandria database"}, "ground_state": {"method": "r²SCAN", "program": "dft", "energy_above_hull_meV_per_atom": 13, "band_gap_eV": 2.0, "magnetic_order": "none"}, "notes_on_the_results": {"notes": ["With 2% less and more volume (steps of 0.02 in ln V), and the shape and atoms relaxed, the pressure changes by +1.27 and −1.16 GPa, which is a bulk modulus of 60.7 GPa. Each 1% of volume changes a by 0.39%, b by 0.30% and c by 0.30%.", "The r²SCAN gap changes by −5 meV when squeezed and by +4 meV when stretched, so dE/d ln V is 0.23 eV and dE/dP is −3.7 meV per GPa.", "The least direct gap changes by +13 meV when squeezed and by −13 meV when stretched, so its dE/d ln V is −0.64 eV and its dE/dP is 10.5 meV per GPa.", "A slope of under 1 eV in the volume is within the method's error, so even its sign is unsure."]}, "run_times": {"this_property": ["r²SCAN relaxation in a fixed cell, 6 runs (12 atoms, 144 k-points): from 9 s (2 steps) to 16 s (4 steps) on 16 vCPUs (AMD EPYC), summing to 66 s.", "r²SCAN single point with band energies, 3 runs (12 atoms, 36 k-points, bands at 38 k-points): 10 to 11 s each on 4 vCPUs (AMD EPYC), summing to 31 s.", "Together these used 20 vCPU-minutes."]}}